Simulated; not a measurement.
{"formula": "Na4Ce3YS8", "space_group": "R-3m", "property": "relaxed structure and formation energy", "method": {"name": "r²SCAN", "program": "dft", "known_error": "On compounds other than oxides and halides in our tests, it missed measured formation enthalpies by 0.06 eV per atom and volumes by 1.6% on average. Its competing phases and elements may have used any of our builds. Put on one zero, their energies agreed within 0.13 meV per atom in nine of ten, but about one magnetic run in fifty ended in another state."}, "notes": ["A learned potential took the relaxation's first steps, and DFT finished it. No distortion of lower symmetry was looked for, except any that an order of spins or orbitals brings, so the crystal may be unstable against one.", "The hull is built from a list of measured and predicted phases of these elements, in the same method. Most of those were relaxed by a learned potential and then loosely by DFT, which in a few left the potential's cell as it was.", "In our tests the cohesive energies of 22 transition metals missed by 0.4 eV per atom on average, and a compound carries its elements' errors in proportion.", "A label such as Na1 counts that element's sites, in the structure's order.", "The formation energy is relative to bcc Na, fcc Ce, hcp Y (ferromagnetic in r²SCAN, unlike the real metal; the moments lower that metal by about 40 meV per Y atom) and orthorhombic S₈.", "Our list of phases has no other structure of this formula, so none was compared.", "r²SCAN leaves the 4f electron of trivalent Ce at the Fermi level, which can make an insulator a metal. A partly filled 4f shell has several states in r²SCAN, and a calculation can end in one that is up to 0.1 eV per atom above the lowest.", "Beside the open 4f shell of trivalent Ce, Eu or Yb, the gap in r²SCAN usually opens at the 4f levels, and was 4 to 8 times too narrow in our tests on five oxides.", "r²SCAN can choose the wrong magnetic order, or give one to a crystal that really has none.", "The moment on Ce is the spin alone, without the orbital moment, which opposes the spin and is usually larger."], "caution": "Some of these results are doubtful; see the notes after them.", "values": {"formation_energy_eV_per_atom": -2.102, "energy_above_hull_meV_per_atom": 5, "cohesive_energy_eV_per_atom": 4.85, "band_gap_eV": 0.75, "density_g_per_cm3": 3.66, "volume_Å3_per_atom": 24.35, "magnetic_order": "ferromagnetic", "kind_of_order_is_decided_in_this_method": false, "net_moment_μB_per_formula_unit": 3.0, "dimensions_of_bonding": 3, "is_polar": false, "nearest_neighbours_Å": {"Y–S": 2.78, "Ce–S": 2.85, "Na–S": 2.94}, "neighbours": {"Na1": "6 S at 3.02 Å [NaS₆ octahedron]", "Na2": "6 S (4 at 2.94 and 2 at 2.95 Å) [NaS₆ octahedron, angles 86 to 94°]", "Ce": "6 S (2 at 2.85 and 4 at 2.86 Å) [CeS₆ octahedron, angles 85 to 95°]", "Y": "6 S at 2.78 Å [YS₆ octahedron]", "S1": "3 Ce at 2.85 Å and 3 Na at 2.95 Å", "S2": "1 Y at 2.78 Å, 2 Ce at 2.86 Å and 3 Na (2 at 2.94 and 1 at 3.02 Å)"}, "lowest_mixture_of_other_formulas": [{"formula": "NaCeS2", "space_group": "R-3m", "share_of_atoms": 0.75, "formation_energy_eV_per_atom": -2.094, "structure_is_from": "the Materials Project"}, {"formula": "NaYS2", "space_group": "R-3m", "share_of_atoms": 0.25, "formation_energy_eV_per_atom": -2.146, "structure_is_from": "the Materials Project"}], "energy_above_that_mixture_meV_per_atom": 5}, "structure": {"cell": {"a": 8.243, "c": 19.865}, "sites": [["Na", "3a", 0, 0, 0], ["Na", "9e", 0.5, 0, 0], ["Ce", "9d", 0.5, 0, 0.5], ["Y", "3b", 0, 0, 0.5], ["S", "6c", 0, 0, 0.2456], ["S", "18h", 0.1623, 0.8377, 0.5773]], "relaxed_in": "r²SCAN", "before_relaxation": {"source": "a calculated one from the Alexandria database", "space_group": "R-3m", "cell": {"a": 8.205, "c": 19.995}, "sites": [["Na", "3a", 0, 0, 0], ["Na", "9e", 0.5, 0, 0], ["Ce", "9d", 0.5, 0, 0.5], ["Y", "3b", 0, 0, 0.5], ["S", "6c", 0, 0, 0.2445], ["S", "18h", 0.1634, 0.8366, 0.5768]]}}, "notes_on_the_results": {"notes": ["The lowest orders that were compared lie within 1 meV per magnetic atom of each other, so in this method the crystal would order only below about 10 K, if at all, unless other pairs of spins couple more strongly.", "Through its 6 S, Na1 shares edges with 6 Na and 6 Ce, and corners with 6 Y. Through its 6 S, Na2 shares edges with 6 Na, 4 Ce and 2 Y, and corners with 6 Ce. Through its 6 S, Ce shares edges with 6 Na, 4 Ce and 2 Y, and corners with 6 Na. Through its 6 S, Y shares edges with 6 Na and 6 Ce, and corners with 6 Na.", "The magnetic order is undecided, since the lowest states are too close to rank with confidence.", "The gap depends on the order: in r²SCAN and on the same k-points, another state, with opposed spins and no net moment, has a gap that is 0.06 eV wider.", "Whether the band gap is direct is left open, since the calculated cell is nearly 4 copies of a smaller one, whose bands it folds together."]}, "run_times": {"relaxation_and_ground_state": ["The learned potential PET-MAD, first guess at the structure, which DFT may not use (16 atoms): 14 s on 4 vCPUs (AMD EPYC).", "r²SCAN single point (16 atoms, 3×3×3 k-mesh, spin-polarised): 2.1 min on 4 vCPUs (Intel Xeon).", "r²SCAN single point (16 atoms, 4×4×4 k-mesh, spin-polarised, light settings): 56 s on 16 vCPUs (Intel Xeon).", "r²SCAN relaxation (16 atoms, 4×4×4 k-mesh, spin-polarised, 5 steps): 24 s on 16 vCPUs (Intel Xeon).", "r²SCAN single point, 8 runs (spin-polarised): from 8 s (16 atoms, 128 k-points) to 1.8 min (32 atoms, 32 k-points, light settings) on 16 vCPUs, summing to 7.1 min.", "r²SCAN single point, 2 runs (16 atoms, 4×4×4 k-mesh, light settings): 19 s and 22 s (spin-polarised) on 4 vCPUs (Intel Xeon).", "r²SCAN single point with band energies, 2 runs (16 atoms, 128 k-points, spin-polarised): 26 s (bands at 61 k-points) and 26 s (bands at 18 k-points) on 16 vCPUs (Intel Xeon).", "Together these used 2.7 vCPU-hours."]}}